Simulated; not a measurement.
{"material": "amorphous Ni₅₀B₃₄W₁₀Ta₆", "nominal_atomic_percent": {"B": 34.0, "Ni": 50.0, "Ta": 6.0, "W": 10.0}, "how_its_cells_were_made": "The learned potential PET-MAD-S 1.6 cooled 6 melts of about 100 atoms (starting temperature 3700 to 4100 K) at 100 to 110 K/ps, with its pressure corrected to DFT's, to 45% of their starting temperature, and then to 300 K in a few ps. VASP, in r²SCAN at one k-point, without spin, then relaxed each glass's atoms and volume at 0 K. So fast a quench leaves more disorder than a real glass has, and the composition may really crystallise or unmix.", "cell": "Number 4 of 5. One cell's values scatter about the glass's.", "atoms_in_the_cell": {"B": 34, "Ni": 50, "Ta": 6, "W": 10}, "structure": {"method": "A learned potential's quench, relaxed in r²SCAN by VASP.", "cubic_cell_side_angstrom": 9.982, "positions_angstrom": {"B": [[7.87, 0.2, 4.93], [6.11, 5.7, 3.79], [6.08, 3.78, 3.81], [1.37, 4.28, 2.34], [2.93, 5.12, 1.94], [4.35, 5.38, 8.99], [8.9, 7.56, 3.81], [3.46, 9.53, 6.44], [2.85, 3.96, 5.79], [1.63, 7.75, 9.39], [9.59, 9.53, 7.84], [9.01, 4.63, 5.21], [5.93, 2.28, 2.83], [8.09, 3.44, 6.34], [0.85, 2.72, 9.57], [4.32, 3.63, 6.65], [4.38, 0.94, 9.76], [3.87, 4.26, 0.44], [0.16, 6.85, 0.06], [9.66, 2.94, 5.61], [1.09, 1.05, 0.31], [7.75, 5.55, 1.46], [2.84, 0.64, 3.5], [8.13, 9.37, 0.81], [5.12, 8.58, 2.68], [5.87, 8.55, 8.04], [2.06, 0.73, 1.8], [6.84, 8.96, 2.15], [7.54, 6.13, 8.57], [1.2, 6.75, 6.33], [5.56, 6.32, 5.63], [7.21, 2.76, 0.2], [0.34, 9.81, 6.26], [1.15, 0.23, 3.36]], "Ni": [[2.09, 0.24, 5.32], [4.27, 9.74, 8.2], [8.57, 8.81, 6.15], [6.96, 7.21, 6.94], [6.33, 1.06, 9.03], [2.53, 7.86, 5.37], [9.23, 7.32, 8.16], [8.58, 5.15, 7.26], [7.7, 9.14, 8.67], [1.56, 8.44, 7.52], [2.64, 9.57, 0.11], [6.11, 2.8, 6.26], [0.43, 8.68, 4.43], [7.06, 4.91, 5.34], [7.45, 3.66, 1.99], [4.88, 4.55, 2.43], [9.92, 0.58, 1.84], [6.28, 0.4, 3.69], [1.88, 6.78, 1.13], [1.72, 4.45, 0.39], [3.76, 1.65, 6.78], [0.14, 9.05, 9.75], [0.96, 4.81, 6.01], [9.82, 5.55, 1.7], [7.43, 3.17, 8.23], [3.48, 7.41, 8.83], [8.08, 7.17, 0.35], [8.42, 9.43, 3.19], [1.2, 5.99, 8.34], [4.2, 6.3, 0.85], [0.07, 3.81, 3.77], [4.69, 4.64, 4.98], [8.18, 5.73, 3.42], [9.86, 1.08, 4.62], [2.59, 4.42, 3.88], [1.61, 2.49, 5.79], [5.25, 2.7, 0.98], [7.21, 1.13, 1.53], [2.85, 2.18, 0.31], [9.94, 2.99, 1.51], [9.31, 6.64, 5.56], [9.89, 7.96, 2.02], [6.28, 6.84, 2.03], [1.78, 2.25, 3.15], [4.76, 8.0, 6.4], [6.41, 4.79, 0.05], [5.82, 5.07, 7.46], [0.01, 3.17, 7.69], [4.26, 9.37, 4.43], [5.83, 6.88, 9.1]], "Ta": [[3.98, 6.69, 3.69], [6.04, 0.23, 6.33], [1.55, 0.99, 7.98], [9.03, 4.48, 9.65], [4.25, 2.22, 4.44], [7.84, 2.43, 4.18]], "W": [[8.48, 1.29, 6.86], [1.07, 6.35, 3.76], [2.46, 3.71, 8.07], [6.67, 7.86, 4.38], [8.95, 1.41, 9.5], [3.39, 5.89, 6.82], [4.9, 3.06, 8.66], [5.54, 8.93, 0.37], [2.52, 8.58, 2.62], [4.39, 0.68, 2.04]]}}, "density": {"method": "The volume that VASP's r²SCAN gave after the learned potential's quench.", "known_error": "Against 31 measured amorphous metals it was 3% high on average, and its root-mean-square error in a change was 9%.", "g_per_cm3": 10.4}, "resistivity": {"method": "Calculated by the Kubo–Greenwood formula, in r²SCAN without spin, by our plane-wave PAW DFT code, at 500 eV on a shifted 3×3×3 mesh. The formula's delta function is broadened to a half-width of 0.1 eV at 1/e of its height. The conductivity is averaged over the axes. The structure is VASP's relaxed one, with no thermal motion, so the temperature enters only by the Fermi function. Spin–orbit coupling, localisation beyond the cell, and a real sample's impurities, voids and surfaces are left out.", "known_error": "It narrowly missed our bar on 93 measured amorphous metals with under 40% of Mn, Fe and Co. It was about 10% low on average, and the root-mean-square error of the logarithm was 26% (32% among films), against 53% for one constant. By a split made afterwards, the 71 that are based on transition metals give 21% against 28%, with 83% of clearly different pairs in the right order, where our bar is 85%. All ten that measure over 300 µΩ cm came out at 0.4 to 0.7 of that. Only one of the 93 held nitrogen, and none was a boride or phosphide of an early transition metal.", "cautions": ["Some of these results are doubtful; see the notes after them."], "at_300_k_microohm_cm": 195.0, "at_other_broadenings_microohm_cm": {"0.05 eV": 234.0, "0.2 eV": 181.0, "0.4 eV": 173.0}, "notes_on_the_results": {"cautions": ["In this cell, the program found no broadening at which the conductivity is level at 300 K.", "Among the checked alloys that were calculated at 100 to 200 µΩ cm, one constant did as well as this method (22%), so a small difference from another such alloy may not be real."]}}, "density_of_states": {"method": "Our sums over the same levels, in r²SCAN without spin, by our plane-wave PAW DFT code, each broadened by exp(−x²/s²) with s = 0.15 eV, and counting both spins.", "known_error": "It wasn't checked against measurements. A measured Sommerfeld coefficient is larger than the bare one, by the electrons' coupling to vibrations and spins.", "at_the_fermi_level_per_ev_and_atom": 0.5}, "run_times": ["r²SCAN ground state and Kubo–Greenwood sums in our DFT code (100 atoms): 133 s on 16 vCPUs (AMD EPYC)."]}